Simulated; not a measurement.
{"material": "A free film of polar orthorhombic (Pca2₁) ZrO2 with (001) faces, 3 layers of cations thick, at its crystal's own lattice, bare", "series": ["A free film of polar orthorhombic (Pca2₁) ZrO2 with (001) faces, at its crystal's own lattice, bare. What changes is the thickness.", "A free film of a compound in the phase polar orthorhombic (Pca2₁) with (001) faces, 3 layers of cations thick, at its crystal's own lattice, bare. What changes is the compound.", "A free film of ZrO2 with faces that come from the fluorite cube's {100}, 3 layers of cations thick, at its crystal's own lattice, bare. What changes is the phase and its face.", "A free film of polar orthorhombic (Pca2₁) ZrO2 with (001) faces, 3 layers of cations thick, at its crystal's own lattice. What changes is what cancels the polarisation's bound charge."], "method": "Plane-wave PAW DFT in VASP 6.6.1, with static nuclei and a 600 eV cutoff, on a neutral periodic film of Zr6O12 with 14 Å of vacuum and a dipole correction. It was cut from the crystal's r²SCAN+rVV10 structure (indexed on a cell of 5.273, 5.062 and 5.085 Å at 90.0°, 90.0° and 90.0°), with a face of 5.062 × 5.273 Å at 90.0°. Energies are on a 2×2 k-mesh that is shifted off Γ. Levels are on a 2×2 one with Γ, which can miss a band's edge, and so are HSE06's energies, as differences from r²SCAN+rVV10's. One-shot HSE06 is HSE06's energy and levels on r²SCAN+rVV10's orbitals, without self-consistency. There is no vibrational energy, substrate or electrode. The learned potential PET-MAD, with an electrostatic term of ours, relaxed 308 arrangements of a face on 1 cut between the layers of cations, with the inside held, and then 44 whole films. It also relaxed 2 starts made from the forms that like films take at another thickness or strain, in a smaller cell or in a like compound. This film comes from such a start. With steps from PET-MAD, r²SCAN+rVV10 relaxed 5 structures, and this is the lowest that keeps the phase. The others ended +0.00, -1.55, -2.47 and -2.50 eV from it. One that only DFT keeps may have little or no barrier against leaving its phase. No larger cell was searched, and no other phase unless this film or a like one fell into it. Every atom was free, with no symmetry. The other functionals' values are single points on that structure and on its crystal's. By our own marks, a film keeps its phase if at most a twentieth of its middle layers' bonds break, as few are new, and as vectors they lie within 0.35 Å of the crystal's on average. A bond that moves by over 1.2 Å counts as broken.", "known_errors": ["r²SCAN+rVV10's bare surface energies, as means over Wulff shapes, against 17 measured on oxides, nearly all by calorimetry on powders: 28% off on average (our mark is 25%), and 7 are too large in size; the changes between them are 79% off (mark 50%), and 37 of 49 go the right way. This missed our marks. The measurements disagree too: monoclinic ZrO2 has 3.45 J/m² by its heat of solution (Radha et al., 2009), and 1.93 by that of adsorbing water (Drazin and Castro, 2015).", "r²SCAN+rVV10's shifts of the outer atoms, against 18 from diffraction on TiO2, Al2O3, MgO and ZnO: 64% off on average (our mark is 40%), and 12 are too large in size; 16 of 18 have the right sign. This missed our marks.", "The crystals' ionisation energies in HSE06, one-shot or self-consistent, against 9 from photoemission on oxides and GaN: 7% off on average (our mark is 10%), and 3 are too large in size; the changes between them are 71% off (mark 50%), and 24 of 27 go the right way. This missed our marks.", "A search with twice the effort, from another seed, found a lower form, by over 0.02 J/m², in 0 of 40 bare films that keep their phase. The largest gain was 0.00 J/m², or 0% of their mean surface energy.", "The records give the forms so found, but a film with no such start may have missed as much.", "In PBEsol, Quantum ESPRESSO's energies for each area differ from VASP's by 1.1% on average, in 82 of our bare films.", "On average over the 319 of our bare ZrO2 films that had both, one-shot HSE06 differs from self-consistent HSE06 by 0.2% in the energy for each area, +0.05 eV (+0.6%) in the ionisation energy and +0.12 eV (+2.4%) in the gap."], "doubts": ["Some of these results are doubtful; see the notes after them."], "thickness_at_the_crystal's_density_nm": 0.76, "r²SCAN+rVV10_phase": "Of the 28 bonds that its middle has as cut, it has broken 0, and it has made 0 new. As vectors they lie 0.25 Å from the crystal's. The coordination there is 6.2. So it keeps its phase. It is only metastable, as another film that was found lies 2.50 eV a cell (417 meV per cation) lower in r²SCAN+rVV10, at the same lattice. Of the 28 bonds that that one's middle has as cut, it has broken 11, and it has made 3 new. As vectors they lie 0.86 Å from the crystal's. The coordination there is 5.6. So it has left its phase, as it was cut. Of the compound's crystals that we calculated, each turned and strained to fit, the nearest to its middle is tetragonal (P4₂/nmc), with the atoms a root-mean-square 0.26 Å off, and the next is cubic P-43m (the rhombohedral R3m phase before any strain), at 0.35 Å. That is no close fit.", "energies": {"about": "The film's energy over that of its crystal, for the area of its two faces, so it's their mean.", "excess_energy_J_per_m2": {"r²SCAN+rVV10": 2.425, "r²SCAN": 2.19, "PBEsol": 2.072, "LDA": 2.316, "one-shot HSE06": 2.066, "HSE06": 2.065, "spread_as_percent_of_the_main_value": 15}, "the_compound's_usual_phase": "monoclinic (P2₁/c)", "the_film's_energy_over_that_phase's_crystal_meV_per_cation": {"r²SCAN+rVV10": 1381.4, "r²SCAN": 1266.2, "PBEsol": 1202.9, "LDA": 1326.6, "one-shot HSE06": 1209.6, "HSE06": 1209.7}, "its_own_crystal's_part_of_that_meV_per_cation": {"r²SCAN+rVV10": 34.8, "r²SCAN": 50.0, "PBEsol": 52.3, "LDA": 40.1, "one-shot HSE06": 62.4, "HSE06": 62.7}}, "r²SCAN+rVV10_stress": {"about": "The film's stress beyond its crystal's, as the mean of its two faces. It's positive where a face would shrink, and x is along the cell's first axis.", "excess_stress_N_per_m": {"xx": 0.72, "yy": -2.77, "xy": 0.01}}, "r²SCAN+rVV10_polarisation": {"the_crystal's_bound_charge_by_formal_charges": "0.91 e on each face of the cell (55 μC/cm²), positive on the bottom", "cations'_mean_shift_against_the_anions_along_x_y_and_the_normal_A": {"in_the_crystal": [0.0, 0.0, -0.289], "in_the_film's_middle": [0.001, 0.035, -0.131]}, "about_that_shift": "The film's is the crystal's, plus the mean change in each middle cation's offset from the centre of the 8 anions that are its nearest in the unstrained crystal. ", "that_shift_in_the_middle_along_the_crystal's_as_percent_of_it": 45}, "levels_eV": {"the_top's_vacuum_over_the_bottom's": {"r²SCAN+rVV10": 2.25, "r²SCAN": 2.26, "PBEsol": 2.05, "LDA": 2.06, "HSE06": 2.45}, "about_the_edges": "Against the vacuum beside each face. The film's own edges are its last filled and first empty levels, wherever in the film they lie. The crystal's edges are those of the bulk, placed by the mean potential at the middle layers' cations, so they leave out surface states and confinement.", "the_film's_own_edges": {"r²SCAN+rVV10": {"top": {"ionisation_energy": 7.28, "electron_affinity": 4.55}, "bottom": {"ionisation_energy": 5.03, "electron_affinity": 2.3}, "gap": 2.73}, "one-shot HSE06": {"top": {"ionisation_energy": 8.02, "electron_affinity": 4.25}, "bottom": {"ionisation_energy": 5.77, "electron_affinity": 2.0}, "gap": 3.77}, "HSE06": {"top": {"ionisation_energy": 8.01, "electron_affinity": 4.47}, "bottom": {"ionisation_energy": 5.56, "electron_affinity": 2.02}, "gap": 3.54}}, "the_crystal's_edges": {"r²SCAN+rVV10": {"top": {"ionisation_energy": 8.54, "electron_affinity": 4.16}, "bottom": {"ionisation_energy": 6.29, "electron_affinity": 1.91}, "gap": 4.38}, "one-shot HSE06": {"top": {"ionisation_energy": 9.29, "electron_affinity": 3.68}, "bottom": {"ionisation_energy": 7.04, "electron_affinity": 1.43}, "gap": 5.61}, "HSE06": {"top": {"ionisation_energy": 9.38, "electron_affinity": 3.88}, "bottom": {"ionisation_energy": 6.93, "electron_affinity": 1.42}, "gap": 5.51}}}, "r²SCAN+rVV10_structure": {"about": "Coordinations are Hoppe's effective ones, with their weighted bond lengths. An anion's charge is Bader's, with its hydrogens'. A face's anions are those down to 1.2 Å under its outer layer of cations.", "space_group_within_0.05_A": "Pc", "its_cut_leaves_two_like_faces": false, "the_crystal": {"coordination": 6.8, "bond_A": 2.148, "bader_charge_e": 2.68, "anions": ["4 O on 3 cations at 2.12 Å, -1.33 e", "4 O on 4 cations at 2.19 Å, -1.35 e"]}, "layers_of_cations_from_the_top": {"coordination": [5.0, 6.2, 4.7], "bond_A": [2.083, 2.116, 2.035], "bader_charge_e": [2.6, 2.67, 2.59]}, "spacings_between_them_A": [2.526, 2.455], "their_changes_from_the_crystal's_percent": [-0.6, -3.4], "each_face's_anions_and_any_foreign_ones_inside": {"top": ["2 O on 2 cations at 1.96 Å, -1.18 e", "2 O on 3 cations at 2.20 Å, -1.34 e"], "bottom": ["2 O on 2 cations at 2.00 Å, -1.29 e", "2 O on 4 cations at 2.27 Å, -1.39 e"]}, "cell_A": [[5.062, 0.0, 0.0], [0.0, 5.273, 0.0], [0.0, 0.0, 20.9]], "fractional_positions": {"O": "0.5141 0.7131 0.6640; 0.4840 0.2131 0.6639; 0.9306 0.1100 0.5760; 0.0673 0.6100 0.5760; 0.5383 0.7541 0.5430; 0.4597 0.2540 0.5430; 0.9337 0.3619 0.4566; 0.0639 0.8617 0.4565; 0.5405 0.7511 0.4176; 0.4570 0.2512 0.4175; 0.8972 0.1432 0.3362; 0.1004 0.6433 0.3360", "Zr": "0.3045 0.9615 0.6129; 0.6937 0.4615 0.6129; 0.7306 0.0316 0.4920; 0.2676 0.5317 0.4920; 0.7844 0.4743 0.3746; 0.2140 0.9742 0.3745"}}, "notes_on_the_results": {"doubts": ["By formal charges, the crystal's polarisation and any moved ions leave over 11 μC/cm² on each face. So its energy and stress include those of the field and the changed polarisation throughout it, and aren't its faces' own.", "Any faces with which it leaves its phase are passed over, so its faces needn't be those that it has at other thicknesses.", "No barrier towards the lower film was calculated, so this one may only rest on a shoulder on the way there."]}, "run_times": ["a crystal's r²SCAN+rVV10 relaxation in VASP, with steps from PET-MAD, 10 runs (12 to 24 atoms): 274 to 1,537 s each on 16 vCPUs (AMD EPYC, Intel Xeon).", "a search of the faces with the learned potential PET-MAD, 2 runs (18 atoms): 222 to 525 s each on 16 vCPUs (AMD EPYC, Intel Xeon).", "a film's r²SCAN+rVV10 relaxation in VASP, with steps from PET-MAD, 6 runs (18 atoms): 275 to 2,120 s each on 8 vCPUs (AMD EPYC, Intel Xeon).", "relaxations with the learned potential PET-MAD (18 atoms): 37 s on 8 vCPUs (AMD EPYC).", "a film's single points in VASP, in r²SCAN+rVV10, r²SCAN, PBEsol and the LDA, with Bader's charges by critic2 (18 atoms): 306 s on 8 vCPUs (Intel Xeon).", "a film's one-shot HSE06 single point in VASP, after one in r²SCAN+rVV10 (18 atoms): 133 s on 16 vCPUs (AMD EPYC).", "a film's HSE06 single point in VASP, after one in r²SCAN+rVV10 (18 atoms): 685 s on 16 vCPUs (Intel Xeon).", "a crystal's single points in VASP, in r²SCAN+rVV10, r²SCAN, PBEsol and the LDA, with Bader's charges by critic2 (12 atoms): 222 s on 8 vCPUs (AMD EPYC).", "a crystal's one-shot HSE06 single point in VASP, after one in r²SCAN+rVV10, 3 runs (12 atoms): 152 to 197 s each on 8 vCPUs (AMD EPYC).", "a crystal's HSE06 single point in VASP, after one in r²SCAN+rVV10 (12 atoms): 718 s on 16 vCPUs (AMD EPYC).", "a crystal's single points in VASP, in r²SCAN+rVV10, r²SCAN, PBEsol and the LDA, with Bader's charges by critic2, 2 runs (12 atoms): 179 to 240 s each on 16 vCPUs (AMD EPYC).", "a crystal's HSE06 single point in VASP, after one in r²SCAN+rVV10, 2 runs (12 atoms): 1,148 to 1,197 s each on 32 vCPUs (AMD EPYC).", "a crystal's r²SCAN+rVV10 relaxation in VASP, with steps from PET-MAD, 2 runs (12 atoms): 330 to 446 s each on 8 vCPUs (Intel Xeon)."]}